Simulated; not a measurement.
{"series": "one dangling bond's passivants (at H136, a dangling bond on N, backed by two Si) in a stack of Si₃N₄ on Si(001), by the passivant", "what_changes": "the passivant", "about": "These values are gathered from the members' own records, and the series may have further members that aren't given here. A pair of members is compared in the methods that have both. The methods disagree on it if two put it in opposite orders, each by more than any stated margin, and it's otherwise too close to tell if one is within that margin. Signs are counted likewise. A percentage is null where the mean size is within the margin. Agreement between methods doesn't show that they're right.", "quantities": [{"quantity": "the binding energy against the free atoms or radicals, in eV, with the Fermi level at mid-gap in Si", "methods_and_checks": ["Plane-wave PAW DFT, with waves that fade out about a cutoff of 510 eV and end at 561, the one k-point (¼, ¼, ¼) and 0.01 eV of Gaussian smearing. The meta-GGA r²SCAN and the screened hybrid HSE06 each relaxed all the atoms, at a fixed lattice. The learned potential PET-MAD proposed the forms. Each defect is in its lowest held charge, and a group such as OH is whole unless a note says otherwise. A layer's band edges are calculated apart, in the same functional on a k-mesh, and lined up by the potential at its inner atoms. They are the bulk material's, and lack a thin layer's confinement, though a monolayer's are those of the lone sheet. A crystal's have r²SCAN's shift from spin–orbit coupling, which nothing else has, and a glass's lie in the tails of its bands. Against 10 measured activation energies of H₂'s reaction with dangling bonds and of the H's loss, with zero-point terms, HSE06 was 0.35 eV off on average (16% of their size). That missed our marks, but beat predicting no change between like cases. The others' mean misses were: HISS 0.36 eV (17%), r²SCAN 0.39 eV (18%). At the Si and Ge of a channel, its barriers counted from H₂ in the gas were on average 0.33 eV too low (21%), and its energies to free an H atom 0.48 eV too high (18%). Some of the measured barriers count from H₂ dissolved in the oxide, which could move that first error by 0.1 eV (6%) either way. Those are all in Si, SiGe, SiC or SiO₂, and no other material's, passivant's or step's energy was checked. r²SCAN's anharmonic X–H stretches were on average 2.6% from 12 measured ones, some of them on free surfaces. That failed our check, as it did no better between like cases than predicting no change. Against 10 measured levels of dangling bonds at Si and SiC under SiO₂, HSE06 was 0.58 eV off on average (28% of the gap). That failed our check, as it did no better between like cases than predicting no change. On Si its +1/0 levels were on average 0.31 eV too low (28%), and its 0/−1 levels 0.13 eV too high (12%). On SiC those of a C adatom over a second-layer C, which may not be the measured centre, were 2.01 eV too high (62%). Against 46 measured levels of main-group defects in bulk crystals, placed in the middle of such stacks' channels, HSE06 gave a value for 43, and was 0.13 eV off on average (7% of the gap). That missed our marks, but beat predicting no change between like cases. Against 24 measured levels of transition metals placed likewise, HSE06 was 0.18 eV off on average (13% of the gap). That passed our check. Against 9 measured levels in insulators, which are less surely assigned, HSE06 gave a value for 7, and was 0.54 eV off on average (8% of the insulator's calculated gap), mostly too low. That missed our marks, but beat predicting no change between like cases. Against 36 measured valence offsets at insulators, HSE06 was 0.73 eV off on average (36% of their size), mostly too low. That missed our marks, but beat predicting no change between like cases. HSE06's isotropic hyperfine couplings were a median of 22% from 9 measured ones. That missed our marks, but beat predicting no change between like cases. For Si₃N₄ on Si(001), the HSE06 barrier for holes from Si into amorphous Si₃N₄, as a mean over its interfaces, is 0.43 eV (23%) under the median of 5 laboratories' measurements. For Si₃N₄ on Si(001), the HSE06 barrier for electrons from the valence edge of Si into amorphous Si₃N₄, as a mean over its interfaces, is 0.20 eV (6%) under one laboratory's measurement. At the nitride's K centre (a dangling bond on Si with three N behind it), HSE06 had the neutral's spin on that Si, as measured, at 6 of 6 sites, and the measured negative U at 2 of 6 sites (with no value at 1). The mean of its two levels was 1.22 eV too low (27% of the gap). This is no independent check. "], "members": [{"member": "F", "note": "At mid-gap HSE06 has the charge −1 when bare, and 0 with the passivant. The stack was built round an H atom at this site, so a larger passivant may have less room than one that was there as the insulator grew.", "HSE06": 0.3, "HISS": 0.33, "r²SCAN": 0.34}, {"member": "H", "note": "At mid-gap HSE06 has the charge −1 when bare, and 0 with the passivant.", "HSE06": 3.34, "HISS": 3.49, "r²SCAN": 3.22}], "agreement": {"margin": 0.05, "all methods": {"on_each_member's_sign": {"agree": 2, "disagree": 0}, "on_each_pair's_order": {"agree": 1, "disagree": 0}}, "HISS against HSE06": {"on_each_member's_sign": {"agree": 2, "disagree": 0}, "on_each_pair's_order": {"agree": 1, "disagree": 0}, "mean_difference": 0.09, "mean_absolute_difference_as_percent_of_the_mean_size": 4.9, "mean_absolute_difference_in_changes_between_members_as_percent_of_their_mean_size": 3.9}, "r²SCAN against HSE06": {"on_each_member's_sign": {"agree": 2, "disagree": 0}, "on_each_pair's_order": {"agree": 1, "disagree": 0}, "mean_difference": -0.04, "mean_absolute_difference_as_percent_of_the_mean_size": 4.4, "mean_absolute_difference_in_changes_between_members_as_percent_of_their_mean_size": 5.3}}}, {"quantity": "the energy that passivation takes up, in eV, with atoms exchanged with their elements and the Fermi level at mid-gap in Si", "methods_and_checks": ["Plane-wave PAW DFT, with waves that fade out about a cutoff of 510 eV and end at 561, the one k-point (¼, ¼, ¼) and 0.01 eV of Gaussian smearing. The meta-GGA r²SCAN and the screened hybrid HSE06 each relaxed all the atoms, at a fixed lattice. The learned potential PET-MAD proposed the forms. Each defect is in its lowest held charge, and a group such as OH is whole unless a note says otherwise. A layer's band edges are calculated apart, in the same functional on a k-mesh, and lined up by the potential at its inner atoms. They are the bulk material's, and lack a thin layer's confinement, though a monolayer's are those of the lone sheet. A crystal's have r²SCAN's shift from spin–orbit coupling, which nothing else has, and a glass's lie in the tails of its bands. Against 10 measured activation energies of H₂'s reaction with dangling bonds and of the H's loss, with zero-point terms, HSE06 was 0.35 eV off on average (16% of their size). That missed our marks, but beat predicting no change between like cases. The others' mean misses were: HISS 0.36 eV (17%), r²SCAN 0.39 eV (18%). At the Si and Ge of a channel, its barriers counted from H₂ in the gas were on average 0.33 eV too low (21%), and its energies to free an H atom 0.48 eV too high (18%). Some of the measured barriers count from H₂ dissolved in the oxide, which could move that first error by 0.1 eV (6%) either way. Those are all in Si, SiGe, SiC or SiO₂, and no other material's, passivant's or step's energy was checked. r²SCAN's anharmonic X–H stretches were on average 2.6% from 12 measured ones, some of them on free surfaces. That failed our check, as it did no better between like cases than predicting no change. Against 10 measured levels of dangling bonds at Si and SiC under SiO₂, HSE06 was 0.58 eV off on average (28% of the gap). That failed our check, as it did no better between like cases than predicting no change. On Si its +1/0 levels were on average 0.31 eV too low (28%), and its 0/−1 levels 0.13 eV too high (12%). On SiC those of a C adatom over a second-layer C, which may not be the measured centre, were 2.01 eV too high (62%). Against 46 measured levels of main-group defects in bulk crystals, placed in the middle of such stacks' channels, HSE06 gave a value for 43, and was 0.13 eV off on average (7% of the gap). That missed our marks, but beat predicting no change between like cases. Against 24 measured levels of transition metals placed likewise, HSE06 was 0.18 eV off on average (13% of the gap). That passed our check. Against 9 measured levels in insulators, which are less surely assigned, HSE06 gave a value for 7, and was 0.54 eV off on average (8% of the insulator's calculated gap), mostly too low. That missed our marks, but beat predicting no change between like cases. Against 36 measured valence offsets at insulators, HSE06 was 0.73 eV off on average (36% of their size), mostly too low. That missed our marks, but beat predicting no change between like cases. HSE06's isotropic hyperfine couplings were a median of 22% from 9 measured ones. That missed our marks, but beat predicting no change between like cases. For Si₃N₄ on Si(001), the HSE06 barrier for holes from Si into amorphous Si₃N₄, as a mean over its interfaces, is 0.43 eV (23%) under the median of 5 laboratories' measurements. For Si₃N₄ on Si(001), the HSE06 barrier for electrons from the valence edge of Si into amorphous Si₃N₄, as a mean over its interfaces, is 0.20 eV (6%) under one laboratory's measurement. At the nitride's K centre (a dangling bond on Si with three N behind it), HSE06 had the neutral's spin on that Si, as measured, at 6 of 6 sites, and the measured negative U at 2 of 6 sites (with no value at 1). The mean of its two levels was 1.22 eV too low (27% of the gap). This is no independent check. "], "members": [{"member": "F", "note": "At mid-gap HSE06 has the charge −1 when bare, and 0 with the passivant. The stack was built round an H atom at this site, so a larger passivant may have less room than one that was there as the insulator grew.", "HSE06": 0.48, "HISS": 0.32, "r²SCAN": 0.52}, {"member": "H", "note": "At mid-gap HSE06 has the charge −1 when bare, and 0 with the passivant.", "HSE06": -1.07, "HISS": -1.23, "r²SCAN": -0.89}, {"member": "O in place of the N", "note": "At mid-gap HSE06 has the charge −1 when bare, and 0 with the passivant.", "HSE06": -3.9, "HISS": -4.13, "r²SCAN": -3.79}, {"member": "S in place of the N", "note": "At mid-gap HSE06 has the charge −1 when bare, and 0 with the passivant. With the passivant: In HSE06 these atoms have left their sites in the clean stack, by up to 1.7 Å: in charge +2, Si195. The energies and levels of such a charge include that rearrangement. With the passivant: In HSE06's charge +2 the defect's rebonding has left Si7 short of a bond, about 4 Å away and 1.3 Å into the Si from interface 2, Si(001) under Si₃N₄. A carrier on such an atom counts as staying at the defect, but the place given and the model of the images don't follow it there. ", "HSE06": 0.87, "HISS": 0.87, "r²SCAN": 1.2}], "agreement": {"margin": 0.05, "all methods": {"on_each_member's_sign": {"agree": 4, "disagree": 0}, "on_each_pair's_order": {"agree": 6, "disagree": 0}}, "HISS against HSE06": {"on_each_member's_sign": {"agree": 4, "disagree": 0}, "on_each_pair's_order": {"agree": 6, "disagree": 0}, "mean_difference": -0.137, "mean_absolute_difference_as_percent_of_the_mean_size": 8.7, "mean_absolute_difference_in_changes_between_members_as_percent_of_their_mean_size": 4.4}, "r²SCAN against HSE06": {"on_each_member's_sign": {"agree": 4, "disagree": 0}, "on_each_pair's_order": {"agree": 6, "disagree": 0}, "mean_difference": 0.165, "mean_absolute_difference_as_percent_of_the_mean_size": 10.4, "mean_absolute_difference_in_changes_between_members_as_percent_of_their_mean_size": 5.9}}}]}